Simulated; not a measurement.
{"formula": "La6SnSb2Te3", "space_group": "C2/m", "property": "electric field gradients and quadrupole couplings", "method": {"name": "r²SCAN+rVV10", "program": "dft", "known_error": "In our tests on 74 crystals, 83 quadrupole couplings of various elements lay typically 10% from the measured ones, and within 25% four times in five, though small ones can be far off."}, "notes": ["The gradients are for atoms at rest. Vzz is the tensor's principal value of largest size. A coupling is the size of eQVzz/h, for the isotope's tabulated quadrupole moment Q (Stone, IAEA, INDC(NDS)-0833, 2021). A site's number counts its element's sites in the structure's order.", "Spin–orbit coupling is left out, which can move the gradients at and beside Sn, Sb and Te. In our tests it moved some heavy elements' by next to nothing, and Bi's in Bi₂Se₃ by over half."], "caution": "Some of these results are doubtful; see the notes after them.", "structure": {"cell": {"a": 20.069, "b": 4.611, "c": 9.199, "beta": 103.2}, "sites": [["La", "4i", 0.1634, 0, 0.0867], ["La", "4i", 0.1684, 0, 0.5786], ["La", "4i", 0.4986, 0, 0.7574], ["Sn", "2a", 0, 0, 0], ["Sb", "4i", 0.3329, 0, 0.6657], ["Te", "2c", 0, 0, 0.5], ["Te", "4i", 0.3325, 0, 0.1671]], "relaxed_in": "r²SCAN+rVV10", "starting_structure": "a calculated one from the Alexandria database"}, "values": {"sites": {"La1": {"Vzz_1e21_V_per_m2": -2.04, "asymmetry": 0.17, "isotope": "139La", "quadrupole_coupling_size_MHz": 10.1, "highest_NQR_line_MHz": 2.17}, "La2": {"Vzz_1e21_V_per_m2": 0.27, "asymmetry": 0.27, "isotope": "139La", "quadrupole_coupling_size_MHz": 1.34, "highest_NQR_line_MHz": 0.286}, "La3": {"Vzz_1e21_V_per_m2": 2.11, "asymmetry": 0.26, "isotope": "139La", "quadrupole_coupling_size_MHz": 10.5, "highest_NQR_line_MHz": 2.23}, "Sn": {"Vzz_1e21_V_per_m2": 1.31, "asymmetry": 0.69}, "Sb": {"Vzz_1e21_V_per_m2": 1.82, "asymmetry": 0.32, "Vzz_axis": "at 55° to its shortest bond (to La)", "isotope": "121Sb", "quadrupole_coupling_size_MHz": 24.0, "highest_NQR_line_MHz": 7.05}, "Te1": {"Vzz_1e21_V_per_m2": -2.27, "asymmetry": 0.38}, "Te2": {"Vzz_1e21_V_per_m2": -2.19, "asymmetry": 0.18}}}, "ground_state": {"method": "r²SCAN+rVV10", "program": "dft", "energy_above_hull_meV_per_atom": 5, "magnetic_order": "none"}, "notes_on_the_results": {"notes": ["By Löwdin's projections, Sb's p orbital along the axis of Vzz holds 1.31 electrons, and the two across it 1.29 each on average. These counts move charge from anions to cations, so they compare only between sites with like neighbours, and to about 0.03 electron. In our tests an imbalance of under 0.2 electron followed the gradient poorly.", "At La1, La2, La3, Sn, Te1 and Te2, a coarser mesh of k-points may change the gradient by up to a quarter, or by 0.04 × 10²¹ V/m² where it is small."]}, "run_times": {"this_property": ["r²SCAN+rVV10 single point with electric field gradients, 2 runs (12 atoms): 25 s (240 k-points) and 54 s (576 k-points) on 16 vCPUs.", "r²SCAN+rVV10 single point (12 atoms, 240 k-points): 31 s on 16 vCPUs (AMD EPYC).", "Together these used 29 vCPU-minutes."]}}